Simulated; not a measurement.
{"formula": "Ag5AlCl8", "space_group": "I-4m2", "property": "spin–orbit splittings at the band edges", "method": {"name": "r²SCAN with spin–orbit coupling", "program": "dft", "known_error": "In our tests on 11 semiconductors with no atom heavier than tellurium, r²SCAN's split-off energies were typically 5% under the measured ones (in Carrier and Wei, arXiv:cond-mat/0403409), while its gaps are usually too narrow, and its spin splittings have had only one test against measurement (Sakano et al., arXiv:1205.3005)."}, "notes": ["The bands, and so the gap, were made self-consistent with spin–orbit coupling, with no atom moved.", "Coordinates of k are in the reciprocal axes of the conventional cell.", "The remaining notes are on the crystal's structure and ground state.", "r²SCAN+rVV10 puts Cu's and Ag's filled d levels too high, so such a compound's gap is typically 1 to 2 eV too narrow, and can close."], "structure": {"cell": {"a": 8.053, "c": 11.951}, "sites": [["Ag", "2a", 0, 0, 0], ["Ag", "8h", 0.3169, 0.8169, 0.25], ["Al", "2c", 0, 0.5, 0.25], ["Cl", "8i", 0.2851, 0, 0.0864], ["Cl", "8i", 0.2719, 0, 0.6549]], "relaxed_in": "r²SCAN+rVV10", "starting_structure": "a calculated one from the Alexandria database"}, "values": {"r²SCAN_gap_without_the_coupling_eV": 2.2, "r²SCAN_gap_with_the_coupling_eV": 2.17, "valence_top_at": "near k = (0.25, 0.25, 0)", "conduction_bottom_at": "Γ", "valence_spin_splitting_meV": 8, "conduction_spin_splitting_meV": 0, "conduction_spin_splitting_coefficient_α_eV_Å": "under 0.05"}, "ground_state": {"method": "r²SCAN+rVV10", "program": "dft", "energy_above_hull_meV_per_atom": 102, "magnetic_order": "none"}, "notes_on_the_results": {"notes": ["Without the coupling, neither edge is a threefold level that lies clear of the other bands, so no split-off energy is given.", "Spins at the valence edge: the band's two branches lie 8.0 meV apart. The edge is a valley away from the k-points at which time reversal makes them meet, so it has no linear coefficient.", "Spins at the conduction edge: the band's two branches lie within 1 meV of each other. Near Γ they have no splitting that is linear in k, or one with a coefficient under 0.05 eV Å. The fit gives about 0.007, which is too small to be resolved here."]}, "run_times": {"this_property": ["r²SCAN single point, 2 runs (14 atoms): 16 s (3×3×3 k-mesh) and 17 s (5×5×5 k-mesh) on 4 vCPUs.", "r²SCAN single point with band energies, 2 runs (14 atoms, 3×3×3 k-mesh): 19 s (bands at 37 k-points) and 23 s (bands at 10 k-points) on 4 vCPUs.", "r²SCAN+SOC single point with band energies (14 atoms, 3×3×3 k-mesh, with a search for the band edges over many further k-points): 52 s on 16 vCPUs (Intel Xeon).", "Together these used 19 vCPU-minutes."]}}